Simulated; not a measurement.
{"formula": "Fe2PdPt3", "space_group": "Fddd", "property": "plasma frequency and Fermi velocity", "method": {"name": "r²SCAN", "program": "The DFT code and BoltzTraP2 26.3.1", "known_error": "In our tests on 28 metals, its plasma frequencies missed the measured ones by 13% in the median and were mostly too high, most of all in the magnets Fe and FeSn, at 1.7 and 2.6 times the measured."}, "notes": ["BoltzTraP2 interpolated the bands from 3982 irreducible k-points. The sums over the Fermi surface are at 300 K, without spin–orbit coupling. The plasma frequency is Drude's, unscreened. All electrons are taken to have one mean free path λ, which isn't calculated. Correlations that make electrons heavier are left out.", "These are the figures of the magnetic order that is given, and can change much with that order.", "The remaining notes are on the crystal's structure and ground state.", "r²SCAN puts the magnetic metals Cr, Fe and Co too low in energy beside many of their compounds, so one that has been made can seem unstable, most of all where that element is among its competing phases.", "r²SCAN can give a metal moments that are too large, or that the real one lacks, and can choose the wrong order."], "structure": {"origin_choice": 2, "cell": {"a": 5.411, "b": 7.813, "c": 16.358}, "sites": [["Fe", "16g", 0.125, 0.125, 0.4544], ["Pd", "8a", 0.125, 0.125, 0.125], ["Pt", "8b", 0.125, 0.125, 0.625], ["Pt", "16g", 0.125, 0.125, 0.2902]], "relaxed_in": "r²SCAN", "starting_structure": "a calculated one from the Alexandria database"}, "values": {"plasma_frequency_eV": 4.57, "rms_fermi_velocity_1e5_m_per_s": 4.76, "resistivity_times_mean_free_path_1e-16_ohm_m2": 13.7, "lowest_plasma_frequency_eV": 4.34, "highest_plasma_frequency_eV": 4.85, "resistivity_times_mean_free_path_along_best_axis_1e-16_ohm_m2": 12.2, "resistivity_times_mean_free_path_along_worst_axis_1e-16_ohm_m2": 16.0, "spin_polarisation_of_current_percent": 61}, "ground_state": {"method": "r²SCAN", "program": "dft", "energy_above_hull_meV_per_atom": 41, "magnetic_order": "ferromagnetic"}, "notes_on_the_results": {"notes": ["The plasma frequency is 4.85 eV along b, 4.50 along a and 4.34 along c, with a root mean square of 4.57.", "The resistivity times λ is 12.2 × 10⁻¹⁶ Ω m² along b, 13.4 along a and 16.0 along c, with a harmonic mean of 13.7.", "The mean plasma frequency is 4.10 eV for the majority spin and 2.02 eV for the minority spin, which add in squares. In these sums the two spins have 0.16 and 0.34 states per eV and atom, with root-mean-square velocities of 7.50 and 2.56 × 10⁵ m/s. With one relaxation time, the current's spin polarisation is 61%, in favour of the majority spin."]}, "run_times": {"this_property": ["r²SCAN single point with band energies, 26 runs (12 atoms, 504 k-points, spin-polarised): from 16 s (bands at 77 k-points) to 1.7 min (bands at 282 k-points) on 16 vCPUs, summing to 26 min.", "BoltzTraP2, band interpolation and Boltzmann transport, 4 runs (12 atoms, 18 bands): from 18 s (77 irreducible k-points) to 29 s (1,407 irreducible k-points) on 4 vCPUs (Intel Xeon), summing to 85 s.", "BoltzTraP2, band interpolation and Boltzmann transport (12 atoms, 18 bands, 3,982 irreducible k-points): 92 s on 32 vCPUs (AMD EPYC).", "Together these used 7.9 vCPU-hours."]}}